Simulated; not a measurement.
{"formula": "BSeCl", "space_group": "C2/m", "property": "band gap", "method": {"name": "HSE06, without phonons or spin–orbit coupling, but for the values that name the coupling", "program": "dft", "known_error": "In our tests on 150 semiconductors to which it gave 1 to 4 eV, HSE06 missed the measured gap by 0.3 eV on average, and was up to about 1 eV too narrow in ionic ones."}, "notes": ["HSE06's band edges were sought on its k-mesh, at points where the ground state's bands lie at or near their edges, and where its own levels pointed to a narrower gap. So a place that symmetry doesn't fix is usually taken from those bands, and is only rough.", "Coordinates of k are in the reciprocal axes of the conventional cell."], "caution": "The crystal's structure or ground state is in some doubt; see the notes after the results.", "structure": {"cell": {"a": 13.092, "b": 3.207, "c": 7.407, "beta": 112.9}, "sites": [["B", "4i", 0.1418, 0, 0.2414], ["Se", "4i", 0.2763, 0, 0.779], ["Cl", "4i", -0.0167, 0, 0.7312]], "relaxed_in": "r²SCAN+rVV10", "starting_structure": "a calculated one from the Alexandria database"}, "values": {"band_gap_eV": 2.89, "gap_type": "indirect", "valence_top_at": "near k = (0, 0.43, 0)", "conduction_bottom_at": "near k = (0.92, 0.48, −0.48)", "least_direct_gap_eV": 2.98, "least_direct_gap_at": "near k = (0.92, 0.48, −0.48)", "band_gap_with_spin_orbit_eV": 2.88}, "ground_state": {"method": "r²SCAN+rVV10", "program": "dft", "energy_above_hull_meV_per_atom": 58, "band_gap_eV": 2.37, "magnetic_order": "none"}, "notes_on_the_results": {"notes": ["The gap with spin–orbit coupling is HSE06's, less the 0.01 eV that the coupling takes from the gap in r²SCAN on this structure.", "The remaining notes are on the crystal's structure and ground state.", "The crystal's relaxation moved far from the starting structure.", "Another structure of this formula, one built by analogy with a form of GaSeCl, in space group Pnnm, whose strongest bonds, judged by their lengths, form layers, lies 56 meV per atom below the crystal."]}, "run_times": {"this_property": ["HSE06 single point with band energies (6 atoms, 60 k-points, bands at 6 k-points): 10 s on 16 vCPUs (Intel Xeon).", "r²SCAN single point, 2 runs (6 atoms): 7 s (60 k-points) and 11 s (288 k-points) on 4 vCPUs (Intel Xeon).", "r²SCAN single point with band energies, 4 runs (6 atoms, 60 k-points): from 4 s (bands at 15 k-points) to 10 s (bands at 61 k-points) on 4 vCPUs (Intel Xeon), summing to 32 s.", "r²SCAN+SOC single point with band energies (6 atoms, 60 k-points, with a search for the band edges over many further k-points): 9 s on 16 vCPUs (Intel Xeon).", "Together these used 8.4 vCPU-minutes.", "Of these, the runs added for a study of the band edges with spin–orbit coupling (methods run: r²SCAN, r²SCAN+SOC) used 5.7 vCPU-minutes.", "A calculation may also rest on runs that weren't added for it."]}}